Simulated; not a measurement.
{"series": "The resistivity of foreign atoms between the sites of Al4Ca", "what_changes": "the foreign element", "about": "These values are gathered from the members' own records, and the series may have further members that aren't given here. A pair of members is compared in the methods that have both. The methods disagree on it if two put it in opposite orders, each by more than any stated margin, and it's otherwise too close to tell if one is within that margin. Signs are counted likewise. A percentage is null where the mean size is within the margin. Agreement between methods doesn't show that they're right.", "quantities": [{"quantity": "the added resistivity in the dilute limit, in µΩ·cm per at.%, as a mean over directions", "methods_and_checks": ["The cold residual resistivity of a lone relaxed defect, by plane-wave PAW DFT, with no spin–orbit coupling. This method passed its lab check on elemental metals. The main method differed from the measured residual resistivities of 67 solutes and vacancies, in 12 elemental metals, by 30% on average, where our limit for passing is 35%. The 6 vacancies were off by a factor of 1.6 on average (5 too high), and the 12 solutes in cobalt by a factor of 1.6 on average (11 too low). The worst was a magnetic solute, too low by a factor of 4.9 in r²SCAN, but within a quarter in three other functionals. The main method differed from 6 less certain values, among them Ru's only two, by a factor of 2.3 on average. We found no measurement for Rh, Ir or a compound."], "members": [{"member": "C", "note": "Even the large cell's outer half moves by 0.04 Å (rms), where under 0.01 is usual, so the defect's resistivity and energy may depend on the cell.", "r²SCAN": 56.3, "PBEsol": 48.6, "RPBE": 52.7, "LAK": 58.5}, {"member": "N", "r²SCAN": 32.6, "PBEsol": 27.6, "RPBE": 30.9, "LAK": 33.8}, {"member": "O", "r²SCAN": 32.5, "PBEsol": 27.3, "RPBE": 29.8, "LAK": 34.2}, {"member": "Cl", "note": "A host atom has moved 0.70 Å from its site, so the name says only how the defect began, and the method is less reliable for it. Even the large cell's outer half moves by 0.03 Å (rms), where under 0.01 is usual, so the defect's resistivity and energy may depend on the cell.", "r²SCAN": 38.7, "PBEsol": 34.4, "RPBE": 37.2, "LAK": 40.5}], "agreement": {"margin": 0.1, "all methods": {"on_each_member's_sign": {"agree": 4, "disagree": 0}, "on_each_pair's_order": {"agree": 5, "disagree": 1}}, "PBEsol against r²SCAN": {"on_each_member's_sign": {"agree": 4, "disagree": 0}, "on_each_pair's_order": {"agree": 5, "disagree": 0, "too_close_to_tell": 1}, "mean_difference": -5.55, "mean_absolute_difference_as_percent_of_the_mean_size": 13.9, "mean_absolute_difference_in_changes_between_members_as_percent_of_their_mean_size": 13.4}, "RPBE against r²SCAN": {"on_each_member's_sign": {"agree": 4, "disagree": 0}, "on_each_pair's_order": {"agree": 5, "disagree": 0, "too_close_to_tell": 1}, "mean_difference": -2.37, "mean_absolute_difference_as_percent_of_the_mean_size": 5.9, "mean_absolute_difference_in_changes_between_members_as_percent_of_their_mean_size": 9.4}, "LAK against r²SCAN": {"on_each_member's_sign": {"agree": 4, "disagree": 0}, "on_each_pair's_order": {"agree": 5, "disagree": 0, "too_close_to_tell": 1}, "mean_difference": 1.72, "mean_absolute_difference_as_percent_of_the_mean_size": 4.3, "mean_absolute_difference_in_changes_between_members_as_percent_of_their_mean_size": 4.0}}}]}